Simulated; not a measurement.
{"material": "Cmcm Pd₃Te₂(110) on Cmcm YSi(010)", "family": "joints between two conductors", "design": {"substrate": "YSi", "film": "Pd3Te2", "fit": 1}, "method": "One abrupt interface between two stoichiometric slabs in vacuum, at 0 K, with the film strained to the substrate. Indices are on the axes of each space group's standard setting. Each crystal was relaxed beforehand in r²SCAN+rVV10 in VASP. The learned potential PET-MAD ranked its faces and endings, and with D3 chose the arrangement, and but for magnetic metals and some other magnets set the film's thinning and inner displacements and each slab's far face, which DFT holds as they are. r²SCAN+rVV10 in our DFT code (PAW, 480 eV, dipole correction) relaxed up to 6 Å on each side of the interface, and the same atoms of each slab alone, for up to three pairs of endings. The values are those of the pair with the highest work of separation less the cost of its two cuts, which is the potential's less what the bare slabs gain in DFT.", "check_against_measurements": {"summary": "The works were compared with published values for 30 pairs. The 6 pairs of solid elements, whose values rest on estimated surface energies, were 0.27 J/m² off (root mean square), but the 24 of a metal on a carbide, nitride or boride, mostly measured as liquid drops and then raised by 28% (the median by which the solid metals' calculated surface energies exceed their liquids' measured surface tensions), were 1.3 J/m² too high on average, and their differences hardly beat predicting none (1.15 against 1.26 J/m²). The work functions of 41 faces, nearly all of elements, were 0.31 eV off, and 0.11 eV too low on average. Works between other compounds, and the distance, are unchecked. About a fifth of the library was added after this comparison: most of its magnets, ordered alloys and semimetals, every crystal of over 24 atoms, and those with Pr, Nd or a noble gas.", "properties": {"work of separation": {"bar": "missed, with an error in a change of 1.18 J/m², against a bar of 0.45 and 1.44 for predicting no change", "least_change_taken_as_resolved": "1.45 J/m²"}, "contact potential": {"bar": "missed, with an error in a change of 0.41 eV, against a bar of 0.30 and 0.82 for predicting no change", "least_change_taken_as_resolved": "0.45 eV"}}}, "warnings": ["Nothing tests how far the two crystals would react in time, or whether this interface could be grown. Other faces, endings or oxygen contents can give very different values."], "caution": "Some of these results are doubtful; see the notes after them.", "substrate": {"formula": "YSi", "space_group": "Cmcm", "lattice_lengths_A": [4.276, 10.526, 3.837], "face": "(010)", "cells_in_the_ending": 1, "outer_planes_before_relaxing": "Y, Si at 0.7 Å, Si at 2.3 Å, Y at 3.0 Å", "on_the_relaxed_bare_face": "each element's outermost atom lies at a depth of 0.0 Å for Y and 0.6 Å for Si", "bare_work_function_eV": 2.44}, "film": {"formula": "Pd3Te2", "space_group": "Cmcm", "lattice_lengths_A": [3.875, 12.691, 7.969], "face": "(110)", "cells_in_the_ending": 1, "outer_planes_before_relaxing": "Pd₂Te, Pd₂ at 0.9 Å, Pd₂Te at 1.6 Å, Te₂ at 2.7 Å", "on_the_relaxed_bare_face": "each element's outermost atom lies at a depth of 0.0 Å for Te and 0.9 Å for Pd", "note": "The lattice lengths are the unstrained crystal's, and the bare levels the strained film's.", "bare_work_function_eV": 4.92}, "fit": "2 cells of Pd₃Te₂(110) on 6 of YSi(010), with [001] along [001], in 98.4 Å² and 152 atoms; the film is strained by −3.3% and −3.7% in the plane and +5.0% along its normal", "values": {"work_of_separation_J_per_m2": 2.41, "shortest_distance_across_A": 2.29, "contact_potential_eV": 2.47}, "standard_errors": {}, "definitions": {"work_of_separation_J_per_m2": "The energy to part the interface into two relaxed slabs, with the film still strained.", "shortest_distance_across_A": "The shortest distance between an atom of the substrate and one of the film.", "contact_potential_eV": "The film's work function less the substrate's, on the bare faces that join."}, "search": ["the learned potential PET-MAD, with D3's dispersion, relaxed 30 placings of 3 pairs of endings, and has a work of separation of 2.64 J/m² for this one", "YSi ends, before relaxing and in one cell of its face, in Y, Si at 0.7 Å, Si at 2.3 Å, Y at 3.0 Å", "Pd₃Te₂ ends, before relaxing and in one cell of its face, in Pd₂Te, Pd₂ at 0.9 Å, Pd₂Te at 1.6 Å, Te₂ at 2.7 Å"], "other_endings": ["in the same DFT with Pd₃Te₂ ending in Te, Pd₂Te at 1.2 Å, Pd₂ at 1.9 Å, Pd₂Te at 2.6 Å (the cut goes through a plane of Te₂, and leaves it partly filled, with Te), which ranks 0.29 J/m² behind: contact potential +2.42 eV and work of separation 2.06 J/m², with a bare work function of 4.86 eV for Pd₃Te₂ and Pd–Si nearest across (its joined cell's furthest atom, of Pd, moved 2.11 Å; less sure, for a rearranged joined cell)", "in the same DFT with Pd₃Te₂ ending in Te₂, Pd₂Te at 1.2 Å, Pd₂ at 1.9 Å, Pd₂Te at 2.6 Å, which ranks 0.78 J/m² behind: contact potential +2.18 eV and work of separation 1.64 J/m², with a bare work function of 4.62 eV for Pd₃Te₂ and Te–Si nearest across (its joined cell's furthest atom, of Pd, moved 0.48 Å)"], "bonding": "shortest distance across 2.29 Å (Pd–Si, the film's atom first); contacts within 1.17 times their covalent radii and 0.7 Å of both atoms' shortest: Pd–Si 4.1 per nm² at 2.29–2.35 Å, Pd–Y 12.2 per nm² at 2.80–3.44 Å, Te–Y 5.1 per nm² at 2.91–3.18 Å", "structure": {"cell_A": [[7.674, 0.0, 0.0], [0.0, 12.829, 0.0], [0.0, 0.0, 43.2]], "symbols": "Y Si Si Y Y Si Si Y Y Si Si Y Y Si Si Y Y Si Si Y Y Si Si Y Y Si Si Y Y Si Si Y Y Si Si Y Y Si Si Y Y Si Si Y Y Si Si Y Y Si Si Y Y Si Si Y Y Si Si Y Y Si Si Y Y Si Si Y Y Si Si Y Te Te Te Pd Pd Pd Pd Pd Pd Te Te Te Te Pd Pd Pd Pd Pd Pd Te Te Te Te Pd Pd Pd Pd Pd Pd Te Te Te Te Pd Pd Pd Pd Pd Pd Te Te Te Te Pd Pd Pd Pd Pd Pd Te Te Te Te Pd Pd Pd Pd Pd Pd Te Te Te Te Pd Pd Pd Pd Pd Pd Te Te Te Te Pd Pd Pd Pd Pd Pd Te", "substrate_atoms": 72, "positions_from_the_learned_potential_A": [[2.87, 0.01, 6.73], [0.95, 2.14, 7.33], [2.87, 2.14, 8.9], [0.96, 4.28, 9.61], [2.88, 2.14, 11.91], [0.96, 0.0, 12.59], [2.88, 4.28, 14.18], [0.96, 2.14, 14.86], [2.86, 12.81, 17.21], [0.98, 2.14, 17.81], [2.86, 2.13, 19.33], [0.99, 4.3, 20.26], [2.87, 4.28, 6.73], [0.95, 6.42, 7.33], [2.87, 6.42, 8.9], [0.96, 8.55, 9.61], [2.88, 6.41, 11.91], [0.96, 4.28, 12.59], [2.88, 8.55, 14.18], [0.96, 6.41, 14.86], [2.88, 4.28, 17.17], [0.97, 6.43, 17.79], [2.87, 6.42, 19.31], [0.94, 8.58, 20.44], [2.87, 8.56, 6.73], [0.95, 10.69, 7.33], [2.87, 10.69, 8.9], [0.96, 12.83, 9.61], [2.88, 10.69, 11.91], [0.96, 8.55, 12.59], [2.88, 12.83, 14.18], [0.96, 10.69, 14.86], [2.88, 8.56, 17.19], [0.93, 10.68, 17.91], [2.89, 10.66, 19.35], [0.93, 12.79, 20.46], [6.71, 0.01, 6.73], [4.79, 2.14, 7.33], [6.71, 2.14, 8.9], [4.79, 4.28, 9.61], [6.71, 2.14, 11.91], [4.8, 0.0, 12.59], [6.71, 4.28, 14.18], [4.8, 2.14, 14.86], [6.73, 12.81, 17.19], [4.8, 2.14, 17.83], [6.76, 2.15, 19.29], [4.86, 4.26, 20.22], [6.71, 4.28, 6.73], [4.79, 6.42, 7.33], [6.71, 6.42, 8.9], [4.79, 8.55, 9.61], [6.71, 6.41, 11.91], [4.8, 4.28, 12.59], [6.71, 8.55, 14.18], [4.8, 6.41, 14.86], [6.73, 4.28, 17.15], [4.79, 6.43, 17.82], [6.74, 6.43, 19.24], [4.75, 8.4, 20.53], [6.71, 8.56, 6.73], [4.79, 10.69, 7.33], [6.71, 10.69, 8.9], [4.79, 12.83, 9.61], [6.71, 10.69, 11.91], [4.8, 8.55, 12.59], [6.71, 12.83, 14.18], [4.8, 10.69, 14.86], [6.71, 8.57, 17.18], [4.79, 10.69, 17.82], [6.63, 10.66, 19.38], [4.86, 0.11, 20.22], [5.55, 5.76, 36.47], [2.01, 5.76, 36.47], [7.62, 2.48, 36.02], [2.33, 3.46, 35.23], [5.24, 3.46, 35.23], [7.62, 4.95, 34.96], [3.78, 5.74, 34.46], [1.34, 7.31, 34.32], [6.22, 7.31, 34.33], [3.78, 1.87, 33.72], [5.75, 4.91, 32.72], [1.83, 4.91, 32.72], [7.62, 7.85, 31.93], [2.37, 2.48, 31.44], [5.2, 2.47, 31.45], [7.61, 3.95, 30.95], [3.8, 4.77, 30.71], [1.37, 6.24, 30.2], [6.23, 6.27, 30.2], [3.78, 7.26, 29.84], [5.7, 3.81, 28.88], [1.87, 3.81, 28.88], [7.63, 6.78, 27.93], [2.37, 7.79, 27.56], [5.18, 7.77, 27.57], [7.59, 2.89, 27.11], [3.79, 3.74, 26.8], [1.38, 5.22, 26.37], [6.19, 5.22, 26.31], [3.81, 6.31, 25.87], [5.67, 2.77, 25.18], [1.81, 2.77, 25.27], [7.58, 6.06, 24.06], [1.92, 7.43, 22.81], [4.92, 6.96, 23.46], [6.65, 2.09, 21.61], [2.74, 2.19, 21.66], [0.75, 3.74, 23.03], [5.73, 4.29, 23.06], [3.15, 4.97, 22.58], [5.55, 12.18, 36.47], [2.01, 12.18, 36.47], [7.62, 8.89, 36.02], [2.33, 9.88, 35.23], [5.24, 9.88, 35.23], [7.62, 11.37, 34.96], [3.78, 12.16, 34.46], [1.34, 0.9, 34.32], [6.22, 0.9, 34.33], [3.78, 8.29, 33.72], [5.75, 11.33, 32.72], [1.83, 11.32, 32.72], [7.62, 1.44, 31.93], [2.37, 8.89, 31.44], [5.2, 8.89, 31.45], [7.61, 10.36, 30.95], [3.8, 11.18, 30.71], [1.37, 12.65, 30.2], [6.23, 12.68, 30.2], [3.78, 0.85, 29.84], [5.7, 10.23, 28.88], [1.87, 10.23, 28.88], [7.63, 0.36, 27.93], [2.37, 1.38, 27.56], [5.18, 1.35, 27.57], [7.6, 9.3, 27.11], [4.12, 9.96, 26.14], [1.53, 11.6, 26.35], [6.37, 11.58, 26.26], [3.9, 12.59, 25.81], [6.1, 9.32, 24.27], [1.83, 9.17, 25.15], [7.08, 12.75, 23.26], [1.9, 0.57, 23.9], [4.61, 1.0, 23.44], [6.87, 6.39, 21.54], [3.81, 9.41, 23.03], [1.07, 10.24, 22.83], [6.31, 10.56, 21.7], [3.2, 11.8, 22.3]], "relaxed_positions_A": [[2.87, 0.01, 6.73], [0.95, 2.14, 7.33], [2.87, 2.14, 8.9], [0.96, 4.28, 9.61], [2.88, 2.14, 11.91], [0.96, 0.0, 12.59], [2.88, 4.28, 14.18], [0.96, 2.14, 14.86], [2.86, 12.8, 17.18], [0.98, 2.15, 17.81], [2.87, 2.14, 19.3], [0.98, 4.31, 20.4], [2.87, 4.28, 6.73], [0.95, 6.42, 7.33], [2.87, 6.42, 8.9], [0.96, 8.55, 9.61], [2.88, 6.41, 11.91], [0.96, 4.28, 12.59], [2.88, 8.55, 14.18], [0.96, 6.41, 14.86], [2.87, 4.3, 17.16], [0.97, 6.45, 17.77], [2.85, 6.45, 19.32], [0.95, 8.63, 20.57], [2.87, 8.56, 6.73], [0.95, 10.69, 7.33], [2.87, 10.69, 8.9], [0.96, 12.83, 9.61], [2.88, 10.69, 11.91], [0.96, 8.55, 12.59], [2.88, 12.83, 14.18], [0.96, 10.69, 14.86], [2.88, 8.57, 17.16], [0.94, 10.68, 17.94], [2.89, 10.63, 19.36], [0.94, 12.81, 20.53], [6.71, 0.01, 6.73], [4.79, 2.14, 7.33], [6.71, 2.14, 8.9], [4.79, 4.28, 9.61], [6.71, 2.14, 11.91], [4.8, 0.0, 12.59], [6.71, 4.28, 14.18], [4.8, 2.14, 14.86], [6.73, 12.82, 17.17], [4.8, 2.14, 17.79], [6.76, 2.17, 19.29], [4.86, 4.3, 20.23], [6.71, 4.28, 6.73], [4.79, 6.42, 7.33], [6.71, 6.42, 8.9], [4.79, 8.55, 9.61], [6.71, 6.41, 11.91], [4.8, 4.28, 12.59], [6.71, 8.55, 14.18], [4.8, 6.41, 14.86], [6.73, 4.3, 17.15], [4.79, 6.43, 17.83], [6.75, 6.46, 19.27], [4.72, 8.37, 20.62], [6.71, 8.56, 6.73], [4.79, 10.69, 7.33], [6.71, 10.69, 8.9], [4.79, 12.83, 9.61], [6.71, 10.69, 11.91], [4.8, 8.55, 12.59], [6.71, 12.83, 14.18], [4.8, 10.69, 14.86], [6.71, 8.57, 17.18], [4.79, 10.71, 17.8], [6.63, 10.65, 19.4], [4.84, 0.11, 20.24], [5.62, 5.73, 36.57], [2.08, 5.73, 36.57], [7.69, 2.44, 36.11], [2.4, 3.43, 35.33], [5.31, 3.42, 35.33], [7.69, 4.91, 35.06], [3.85, 5.71, 34.55], [1.41, 7.28, 34.42], [6.29, 7.28, 34.43], [3.85, 1.84, 33.82], [5.81, 4.88, 32.81], [1.89, 4.87, 32.81], [7.69, 7.82, 32.03], [2.44, 2.44, 31.54], [5.26, 2.43, 31.54], [7.68, 3.91, 31.05], [3.87, 4.73, 30.8], [1.44, 6.2, 30.3], [6.3, 6.23, 30.29], [3.85, 7.22, 29.93], [5.77, 3.78, 28.98], [1.94, 3.77, 28.98], [7.7, 6.74, 28.03], [2.44, 7.75, 27.66], [5.25, 7.73, 27.67], [7.65, 2.88, 27.23], [3.85, 3.75, 26.96], [1.43, 5.23, 26.35], [6.24, 5.23, 26.37], [3.86, 6.31, 25.95], [5.68, 2.75, 25.33], [1.89, 2.75, 25.44], [7.58, 5.79, 24.03], [1.78, 7.41, 22.95], [4.85, 6.89, 23.43], [6.55, 2.04, 21.58], [3.0, 2.25, 21.59], [0.76, 3.39, 23.06], [5.71, 4.2, 23.05], [3.16, 4.91, 22.64], [5.62, 12.14, 36.57], [2.08, 12.14, 36.57], [7.69, 8.86, 36.11], [2.4, 9.84, 35.33], [5.31, 9.84, 35.33], [7.69, 11.33, 35.06], [3.85, 12.12, 34.55], [1.41, 0.86, 34.42], [6.29, 0.86, 34.43], [3.85, 8.25, 33.82], [5.81, 11.29, 32.81], [1.89, 11.29, 32.81], [7.69, 1.4, 32.03], [2.44, 8.86, 31.54], [5.26, 8.85, 31.54], [7.68, 10.32, 31.05], [3.87, 11.15, 30.8], [1.44, 12.62, 30.3], [6.3, 12.65, 30.29], [3.85, 0.81, 29.93], [5.77, 10.19, 28.98], [1.94, 10.19, 28.98], [7.7, 0.33, 28.03], [2.44, 1.34, 27.66], [5.25, 1.31, 27.67], [7.65, 9.25, 27.23], [4.16, 9.89, 26.1], [1.57, 11.54, 26.48], [6.32, 11.51, 26.54], [3.95, 12.54, 25.9], [6.06, 9.17, 24.15], [1.79, 9.15, 25.24], [7.08, 12.74, 23.32], [1.85, 0.78, 23.72], [4.61, 1.02, 23.55], [6.85, 6.45, 21.57], [3.69, 9.39, 23.08], [1.02, 10.34, 22.91], [6.24, 10.58, 21.71], [3.22, 11.81, 22.38]], "largest_force_eV_per_A": 0.062}, "notes_on_the_results": {"warnings": ["The joined cell has rearranged, moving an atom of Pd in Pd₃Te₂ by 2.5 Å, and another search could end elsewhere.", "In the joined cell, through much of the slab of Pd₃Te₂, some distances between neighbours have changed by about 0.3 Å beyond any strain, so it may no longer have the structure that is named."]}, "run_times": ["structure search with the learned potential PET-MAD and D3 (152 atoms): 365 s on 16 vCPUs (AMD EPYC).", "r²SCAN+rVV10 relaxation of a slab in our DFT code, 4 runs (72 to 152 atoms): 167 to 3,106 s each on 16 vCPUs (AMD EPYC, Intel Xeon).", "r²SCAN+rVV10 single point of a slab in our DFT code, 4 runs (80 to 152 atoms): 139 to 555 s each on 16 vCPUs (AMD EPYC, Intel Xeon).", "r²SCAN+rVV10 single point of a slab in our DFT code (72 atoms): 145 s on 16 vCPUs (AMD EPYC).", "r²SCAN+rVV10 relaxation of a slab in our DFT code, 3 runs (80 atoms): 151 to 213 s each on 16 vCPUs (AMD EPYC, Intel Xeon).", "r²SCAN+rVV10 single point of a slab in our DFT code, 2 runs (152 atoms): 892 to 1,747 s each on 60 vCPUs (Intel Xeon).", "a step, with no result as it stopped with an error, 4 runs: 462 to 795 s each on 16 vCPUs (AMD EPYC, Intel Xeon)."]}